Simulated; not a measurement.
{"formula": "Ga3AlP4", "space_group": "P-43m", "property": "a dopant's or impurity's charge states, levels and formation energy", "of": {"defect": "In on Ga's site"}, "series": ["Guests on Ga's site in Ga3AlP4 (P-43m)", "In on Ga's site in different crystals"], "results": {"r²SCAN": {"method": {"name": "r²SCAN supercell at one k-point, searched from several starting structures in PBEsol, corrected for its size, and set against HSE06's band edges, with the energies of the states that are stable or nearly so from a larger supercell of 96 atoms", "program": "VASP 6.6.1 for the supercells and the alignment of the band edges, and our DFT code for the host's permittivities, gap in HSE06 and competing phases, with our own scripts for the search, the relaxations and the size correction", "known_error": "As it's run here, against 16 measured levels of s and p elements on a site (12 in Si or Ge), this method was 0.09 eV off on average, or 7% of the gap (34% at worst), where guessing mid-gap is 31% off. That passed our mark. It gave no value for 2 more. The tests of the method as it's run here weren't blind: the calculation, and our rules for which values count, were refined after results on those cases had been seen, though nothing was fitted to them. Formation energies were checked only for 8 interstitial 3d metals in Si, and were 0.43 eV (16%) from measured ones on average, and mostly too low.", "formation_energies": "They are VASP's, all raised by 0.01 eV, which is our DFT code's difference from it on single points at a charge of 0, each with its own elements. That is because VASP's PAW files here are lighter."}, "values": {"host_band_gap_in_HSE06_eV": 2.29, "stable_charges": [0], "transition_levels": [], "formation_energy_with_fermi_level_at_valence_band_top_eV": {"0": 0.18}, "formation_energy_with_fermi_level_in_mid_gap_eV": 0.18, "growth_for_these_energies": {"favours_the_defect": "most", "chemical_potentials_from_elements_at_0_K_eV": {"In": 0.0, "Ga": -0.29}, "in_equilibrium_with": ["solid InP from the Materials Project", "solid GaP from the Materials Project"]}}, "bader_charges": {"method": "Bader's partition of r²SCAN's density in our DFT code, on VASP's structures and spins, in units of e. They are usually much smaller than formal charges.", "by_the_cell's_charge": {"0": {"guest": 0.95, "atom_that_it_replaces": 0.92, "nearest_neighbours": [{"element": "P", "count": 4, "mean_charge": -1.26, "in_the_perfect_crystal": -1.24}]}}}, "second_code": {"method": "Our DFT code repeated the stable states in r²SCAN as single points on VASP's structures and spins, with its own PAW files and its own energies of the elements. It then searched each for a lower electronic state, with the spin free and the atoms held. The structures, the band edges, any change in a larger supercell and any hydrogen-like estimate are taken from the first calculation, so those aren't checked.", "formation_energy_from_the_elements_in_mid_gap": {"VASP_eV": 0.47, "dft_eV": 0.48, "difference_as_percent": 1.3}, "search_by_charge": {"0": "It found no state more than 0.05 eV lower."}}}, "HSE06": {"method": {"name": "HSE06 supercell at one k-point, with the atoms relaxed from where r²SCAN left them after a search in PBEsol, and corrected for its size, with r²SCAN's changes of energy in a larger supercell of 96 atoms", "program": "Our DFT code, after the semilocal runs in VASP 6.6.1, with our own scripts for the search, the relaxations and the size correction", "known_error": "As it's run here, against 18 measured levels of s and p elements on a site (13 in Si or Ge), this method was 0.08 eV off on average, or 9% of the gap (36% at worst), and mostly too high, where guessing mid-gap is 32% off. That passed our mark. The tests of the method as it's run here weren't blind: the calculation, and our rules for which values count, were refined after results on those cases had been seen, though nothing was fitted to them."}, "values": {"host_band_gap_eV": 2.29, "stable_charges": [0], "transition_levels": []}}, "DD-RSH-CAM": {"method": {"name": "DD-RSH-CAM supercell at one k-point, with the atoms relaxed from where r²SCAN left them after a search in PBEsol, and corrected for its size, with r²SCAN's changes of energy in a larger supercell of 96 atoms", "program": "Our DFT code, after the semilocal runs in VASP 6.6.1, with our own scripts for the search, the relaxations and the size correction", "known_error": "As it's run here, against 16 measured levels of s and p elements on a site (13 in Si or Ge), this method was 0.10 eV off on average, or 10% of the gap (42% at worst), and mostly too high, where guessing mid-gap is 31% off. That passed our mark. It gave no value for 2 more. The tests of the method as it's run here weren't blind: the calculation, and our rules for which values count, were refined after results on those cases had been seen, though nothing was fitted to them."}, "values": {"host_band_gap_eV": 2.37, "stable_charges": [0], "transition_levels": []}}}, "agreement": "The functionals r²SCAN, HSE06 and DD-RSH-CAM agree that this defect stays neutral, with no donor or acceptor level. These results aren't independent: the hybrids start from r²SCAN's structures and spins, or from each other's, and try no other charge, and r²SCAN takes HSE06's band edges.", "formation_energy_from_the_elements_in_mid_gap": {"about": "The guest comes from its element at 0 K, and any atom that it replaces returns to its own, so no compound limits their chemical potentials. The Fermi level is in the middle of HSE06's gap, and each method has its own lowest charge there. The elements have r²SCAN's structures and magnetic orders in each method, but for weak moments and moves worth under 0.05 eV, and any change that r²SCAN found in a larger supercell is added in each. Unless it's noted otherwise, the r²SCAN and rev-vdW-DF2 values are VASP's, shifted by our DFT code's difference from it on single points in r²SCAN. The HSE06 value comes from the same code and supercells as its levels, with no dispersion forces. The rev-vdW-DF2 value comes from single points in VASP on r²SCAN's structures and spins, at each charge within 0.5 eV of the lowest in r²SCAN. HSE06's and rev-vdW-DF2's formation energies haven't been checked against measurements.", "r²SCAN": {"program": "VASP, shifted towards our DFT code", "charge": 0, "energy_eV": 0.48}, "HSE06": {"program": "our DFT code", "charge": 0, "energy_eV": 0.57, "by_charge_with_fermi_level_at_valence_band_top_eV": {"0": 0.57}}, "rev-vdW-DF2": {"program": "VASP, shifted towards our DFT code", "charge": 0, "energy_eV": 0.65}, "agreement": {"on_the_sign": "they agree", "spread_eV": 0.17, "spread_as_percent_of_the_mean_size": 30}}, "explaining_quantities": {"about": "These are for the first supercell, and the charges that came out stable, except those whose energy is only an estimate. Each functional relaxes from the last one's structure, and stops once it's predicted to gain under 8 meV more (16 in r²SCAN, after its first step), so distances may be a few hundredths of an Å off its own minimum, or still the last one's. One k-point can split bonds that should be equal, by as much as 6% for a soft centre in a narrow gap, and so a splitting of that size doesn't show a real distortion. A guest's move off its site may be false too. Orbitals are Kohn–Sham ones at the supercell's one k-point, which misses the band edges, and count from that functional's own valence-band top with no correction for the cell's charge, so they aren't transition levels. The nearest atoms needn't all be bonded.", "host_band_edges_on_r²SCAN's_structure_with_the_mean_potentials_aligned": {"r²SCAN": {"valence_band_top_eV": 0.0, "conduction_band_bottom_eV": 1.89}, "HSE06": {"valence_band_top_eV": -0.26, "conduction_band_bottom_eV": 2.03}}, "host_static_permittivity_in_r²SCAN_principal_values": [10.9, 10.9, 10.9], "r²SCAN": {"moments_and_shares": "within VASP's atomic spheres", "nearest_atoms_of_the_replaced_atom_Å": {"P": [2.36, 2.36, 2.36, 2.36]}, "by_charge": {"0": {"no_atom_moved_in_this_functional": true, "nearest_atoms_Å": {"P": [2.51, 2.51, 2.51, 2.51]}, "guest_off_its_site_Å": 0.01, "largest_move_of_a_host_atom_Å": 0.15, "the_cell's_moment_μB": 0, "highest_filled_orbital": {"eV": -0.59, "percent_on_the_guest": 4}, "lowest_empty_orbital": {"eV": 2.11, "percent_on_the_guest": 3}}}}, "HSE06": {"moments_and_shares": "Hirshfeld's and Voronoi's, in our DFT code", "nearest_atoms_of_the_replaced_atom_Å": {"P": [2.36, 2.36, 2.36, 2.36]}, "by_charge": {"0": {"nearest_atoms_Å": {"P": [2.49, 2.49, 2.49, 2.5]}, "guest_off_its_site_Å": 0.0, "largest_move_of_a_host_atom_Å": 0.13, "the_cell's_moment_μB": 0, "highest_filled_orbital": {"eV": -0.63, "percent_on_the_guest": 2}, "lowest_empty_orbital": {"eV": 2.53, "percent_on_the_guest": 2}}}}, "DD-RSH-CAM": {"moments_and_shares": "Hirshfeld's and Voronoi's, in our DFT code", "nearest_atoms_of_the_replaced_atom_Å": {"P": [2.37, 2.37, 2.37, 2.37]}, "by_charge": {"0": {"nearest_atoms_Å": {"P": [2.49, 2.49, 2.5, 2.49]}, "guest_off_its_site_Å": 0.0, "largest_move_of_a_host_atom_Å": 0.13, "the_cell's_moment_μB": 0, "highest_filled_orbital": {"eV": -0.61, "percent_on_the_guest": 2}, "lowest_empty_orbital": {"eV": 2.65, "percent_on_the_guest": 2}}}}}, "structure": {"host": {"relaxed_in": "r²SCAN", "relaxed_by": "our DFT code", "cell": {"a": 5.459}, "sites": [["Ga", "3c", 0, 0.5, 0.5], ["Al", "1a", 0, 0, 0], ["P", "4e", 0.25, 0.25, 0.25]], "starting_structure": "an ordered model of a disordered alloy, made by putting other elements into a structure from the Materials Project or the Crystallography Open Database and relaxing it with the learned potential PET-OMat"}, "defect_in_r²SCAN": {"supercell_vectors_Å": [[-5.459, -5.459, 5.459], [-5.459, 5.459, 5.459], [-5.459, 0.0, -10.919]], "the_16_nearest_atoms_from_the_guest_by_charge_Å": {"0": [["P", 1.45, -1.45, -1.45], ["P", 1.45, 1.45, 1.45], ["P", -1.45, 1.45, -1.45], ["P", -1.45, -1.45, 1.45], ["Ga", 2.76, 0.0, -2.74], ["Al", 0.0, -2.75, -2.75], ["Ga", -2.76, 0.0, 2.75], ["Ga", 2.76, -2.76, 0.0], ["Al", 0.0, -2.75, 2.76], ["Ga", -2.76, -2.75, 0.0], ["Al", 0.0, 2.76, -2.75], ["Ga", -2.76, 0.0, -2.76], ["Ga", 2.76, 0.01, 2.76], ["Al", 0.0, 2.76, 2.76], ["Ga", 2.76, 2.76, 0.0], ["Ga", -2.76, 2.76, 0.0]]}}}, "notes": {"on all the methods": ["Charges from +2 to −2 were calculated, in a supercell of 48 atoms whose images lie 9.5 Å apart. There, at one mean-value k-point, away from Γ, VASP relaxed 22 defect structures with PBEsol, and then, with r²SCAN, the best at each charge that the defect held. A relaxation stops, often at its first step in the second functional, once it is predicted to gain under 4 meV more in the first or 8 meV in the second (16 after its first step), and that gain is counted. One that runs out of steps may have up to 50 meV left. The size correction (after Kumagai and Oba) uses a static permittivity of 10.9. Of the structures in PBEsol, 4 began from random distortions, at a charge of 0. Where PBEsol left other forms near the best there, the lowest few were relaxed in r²SCAN too. Last, one in PBEsol began from the best structure of a nearby charge. That stage found no clearly lower state that is counted.", "An electron that might trap itself beside it wasn't sought.", "Only the nearest neighbours are listed, so longer bonds may be left out.", "Every value leaves out spin–orbit coupling, which in r²SCAN narrows the host's gap by 0.02 eV (1%).", "The host was relaxed with its symmetry kept. On a coarser k-mesh that both codes took, VASP's gap with the supercell's PAW files differs from our DFT code's in HSE06 by +0.000 eV (+0.0%), and in DD-RSH-CAM by +0.007 eV (+0.3%).", "DD-RSH-CAM's share of exact exchange comes from the electronic permittivity in r²SCAN, and wasn't made self-consistent. Fitted to the screening in the random-phase approximation on r²SCAN's bands, its inverse range is 1.25 Å⁻¹.", "The search can still miss a lower structure. In 91 settled defects of a random sample, twelve further random starting structures at each charge that they held lowered the least energy at some Fermi level by over 0.1 eV in 11, in r²SCAN's first supercell. The median of those falls was 0.4 eV (17% of the gap), and the largest 1.9 eV. Counting unstable charges too, 27 of 424 states fell by over 0.1 eV. This record's values include no such further random structures.", "To scale any error here, 0.1 eV is 4.4% of this crystal's gap in HSE06. The tests and other runs of ours that the methods' notes cite mostly used earlier builds of the programs."], "on r²SCAN": ["Aligned by the mean electrostatic potential, HSE06's valence-band top lies 0.26 eV below r²SCAN's, and its conduction-band bottom 0.14 eV above r²SCAN's, whose gap is 1.89 eV with the supercell's settings. Unless it is said below, a deep level stays put while those edges move, so its depth changes by that edge's shift.", "With r²SCAN, VASP also relaxed the states that are stable or nearly so in a larger supercell, of 96 atoms whose images lie 13.4 Å apart, and corrected them likewise. That changed their energies by 0.00 eV at 0. The results include those changes, while the structures are the first cell's. Any other charge takes the change of the nearest one that was repeated. Counting from the valence-band top, the first cell alone gave no level in the gap.", "The defect is neutral at every Fermi level, with no level in the gap.", "At a charge of 0, it has 4 P at 2.51 Å, where Ga had 4 P at 2.36 Å.", "These energies put the crystal 3 meV per atom above its competing phases of other formulas, which is within the functional's error, so it is taken as level with them, which narrows the chemical potentials' range or fixes them.", "With the Fermi level at the valence-band top, the formation energy is 2.42 eV at a charge of +2. By these runs that charge is never stable, and in a larger cell the defect may not keep it.", "The chemical potentials rest on energies at 0 K in r²SCAN, by our DFT code, of the elements, the host and any competing phases, each relaxed within its symmetry and searched for lower magnetic states in small cells. Those phases were picked from lists of known and predicted crystals by earlier calculations and learned potentials' estimates, so one may have been missed. Unmeasured cells that seem to be only the host with a little of the guest weren't counted.", "The formation energy depends only on the difference between the two chemical potentials, and other pairs may give the same."], "on HSE06": ["Our DFT code then relaxed the perfect cell and two of the defect's structures in HSE06, on the same lattice. The perfect cell's atoms hardly moved. The valence-band top and the gap of 2.29 eV are HSE06's by our DFT code for the crystal's own cell, whose atoms were relaxed likewise, but on a k-mesh and with its symmetry kept. That hardly changed the gap.", "At each structure's end our DFT code searched for a lower electronic state, with the net spin free. The atoms were held in that search, so it can miss a state that is lower only once they have moved. For the states that count it found none more than 0.03 eV lower.", "With r²SCAN, VASP also relaxed the states that are stable or nearly so in a larger supercell, of 96 atoms whose images lie 13.4 Å apart, and corrected them likewise. That changed their energies by 0.00 eV at 0. HSE06 wasn't run in that cell, and its energies at those charges are given the same changes. Any other charge takes the change of the nearest one that was repeated.", "The defect is neutral at every Fermi level, with no level found in the gap. No positive state was found to be stable in the gap. No negative state was found to be stable in the gap.", "Counting from the valence-band top, the study from r²SCAN's energies, in the same gap, has no level in the gap.", "At a charge of 0, it has 4 P at 2.49 Å, where Ga had 4 P at 2.36 Å.", "The defect's own relaxation in HSE06 gained 0.01 eV at +2 and 0.00 eV at 0."], "on DD-RSH-CAM": ["Our DFT code then relaxed the perfect cell and two of the defect's structures in DD-RSH-CAM, on the same lattice. The perfect cell's atoms moved by up to 0.01 Å, which gained 0.01 eV, and the defect's structures were given the same moves beforehand. The valence-band top and the gap of 2.38 eV are DD-RSH-CAM's by our DFT code for the crystal's own cell, whose atoms were relaxed likewise, but on a k-mesh and with its symmetry kept. That widened the gap by 0.01 eV. DD-RSH-CAM's share of exact exchange falls from 100% at short range to 11% at long range, which is the inverse of the crystal's electronic permittivity, and is half way between at 0.4 Å.", "At each structure's end our DFT code searched for a lower electronic state, with the net spin free. The atoms were held in that search, so it can miss a state that is lower only once they have moved. For the states that count it found none more than 0.03 eV lower.", "With r²SCAN, VASP also relaxed the states that are stable or nearly so in a larger supercell, of 96 atoms whose images lie 13.4 Å apart, and corrected them likewise. That changed their energies by 0.00 eV at 0. DD-RSH-CAM wasn't run in that cell, and its energies at those charges are given the same changes. Any other charge takes the change of the nearest one that was repeated.", "The defect is neutral at every Fermi level, with no level found in the gap. No positive state was found to be stable in the gap. No negative state was found to be stable in the gap.", "Counting from the valence-band top, the study from r²SCAN's energies, in HSE06's gap of 2.3 eV, has no level in the gap.", "At a charge of 0, it has 4 P at 2.49 Å, where Ga had 4 P at 2.37 Å.", "The defect's own relaxation in DD-RSH-CAM gained 0.01 eV at +2 and 0.01 eV at 0."]}, "run_times": ["HSE06 single point, with a search for lower states, in our DFT code (48 atoms): 96 s on 8 vCPUs (AMD EPYC).", "HSE06 relaxation, with a search for lower states, in our DFT code, 3 runs (48 atoms): 35 to 238 s each on 8 vCPUs (AMD EPYC, Intel Xeon).", "HSE06 band edges of the host in our DFT code (8 atoms): 6 s on 16 vCPUs (AMD EPYC).", "HSE06 relaxation of the host's own cell in our DFT code (8 atoms): 9 s on 8 vCPUs (AMD EPYC).", "HSE06 band edges of the host in our DFT code (8 atoms): 7 s on 8 vCPUs (AMD EPYC).", "DD-RSH-CAM single point, with a search for lower states, in our DFT code (48 atoms): 88 s on 8 vCPUs (AMD EPYC).", "DD-RSH-CAM relaxation, with a search for lower states, in our DFT code, 3 runs (48 atoms): 55 to 154 s each on 8 vCPUs (AMD EPYC, Intel Xeon).", "DD-RSH-CAM band edges of the host in our DFT code (8 atoms): 7 s on 16 vCPUs (AMD EPYC).", "DD-RSH-CAM relaxation of the host's own cell in our DFT code (8 atoms): 35 s on 8 vCPUs (Intel Xeon).", "DD-RSH-CAM band edges of the host in our DFT code (8 atoms): 15 s on 8 vCPUs (AMD EPYC).", "HSE06 single point of a reference in our DFT code, 2 runs (1 to 4 atoms): 15 to 23 s each on 8 vCPUs (AMD EPYC).", "r²SCAN single point, with a search for lower states, in our DFT code, 2 runs (48 atoms): 35 to 64 s each on 8 vCPUs (Intel Xeon).", "r²SCAN single point of a reference in our DFT code, 2 runs (1 to 4 atoms): 4 to 6 s each on 8 vCPUs (AMD EPYC)."]}